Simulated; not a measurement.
{"formula": "CrMnIrSi", "space_group": "F-43m", "property": "magnetocrystalline anisotropy and orbital moments", "method": {"name": "r²SCAN with spin–orbit coupling, by second variation with a local stand-in for r²SCAN's exchange–correlation kernel in the spins' response", "program": "dft", "known_error": "We haven't tested its orbital moments against measurements."}, "notes": ["Orbital moments are means over a site's atoms, within atomic spheres, in second variation, and positive where parallel to the atom's spin.", "The finest k-mesh has 729 points, with 42 empty bands and a smearing of 0.1 eV.", "The remaining notes are on the crystal's structure and ground state.", "r²SCAN puts the magnetic metals Cr, Fe and Co too low in energy beside many of their compounds, so one that has been made can seem unstable, most of all where that element is among its competing phases.", "r²SCAN can give a metal moments that are too large, or that the real one lacks, and can choose the wrong order."], "structure": {"cell": {"a": 5.889}, "sites": [["Cr", "4a", 0, 0, 0], ["Mn", "4c", 0.25, 0.25, 0.25], ["Ir", "4b", 0.5, 0.5, 0.5], ["Si", "4d", 0.75, 0.75, 0.75]], "relaxed_in": "r²SCAN", "starting_structure": "a calculated one from the Open Quantum Materials Database"}, "values": {"anisotropy_constant_MJ_per_m3": null, "spin_magnetisation_T": 0.46, "orbital_moments_μB": {"spins along a": {"Cr": 0.047, "Mn": 0.039}}}, "ground_state": {"method": "r²SCAN", "program": "dft", "energy_above_hull_meV_per_atom": 71, "magnetic_order": "ferrimagnetic"}, "notes_on_the_results": {"notes": ["In the calculated order, spins are opposed in all of the Cr–Mn pairs at 2.55 Å. The real crystal's pattern can be another.", "Spin–orbit coupling is added to the collinear state by second variation. In r²SCAN the spin moments within atomic spheres are Cr −1.81, Mn 3.49, Ir 0.27, Si 0.05 μB.", "The crystal and its order are cubic, so to second order in the coupling no direction is favoured. The fourth-order constant that is left isn't calculated. In a metal it is usually some hundredths of a MJ/m³, but can be much more where an atom has a large orbital moment."]}, "run_times": {"this_property": ["r²SCAN single point with force-theorem magnetic anisotropy (4 atoms, 9×9×9 k-mesh, spin-polarised): 22 s on 4 vCPUs (AMD EPYC)."]}}